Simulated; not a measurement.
{"formula": "Sr2Sb2O2Se3", "space_group": "C2/m", "property": "band gap", "method": {"name": "HSE06, without phonons or spin–orbit coupling, but for the values that name the coupling", "program": "dft", "known_error": "In our tests on 150 semiconductors to which it gave 1 to 4 eV, HSE06 missed the measured gap by 0.3 eV on average, and was up to about 1 eV too narrow in ionic ones."}, "notes": ["The change that spin–orbit coupling makes to the gap is from HSE06 made self-consistent with it.", "In our tests on 16 gaps under 4 eV, HSE06 with the coupling was 0.2 eV narrower than measured on average, and it can be 1 eV narrower in an ionic crystal.", "Coordinates of k are in the reciprocal axes of the conventional cell.", "The remaining notes are on the crystal's structure and ground state.", "A measured crystal that otherwise matches it is reported with a distortion to a lower symmetry, which the calculated one lacks."], "structure": {"cell": {"a": 13.393, "b": 4.036, "c": 9.559, "beta": 123.41}, "sites": [["Sr", "4i", 0.1022, 0, 0.3938], ["Sb", "4i", 0.3082, 0, 0.8553], ["O", "4i", 0.3137, 0, 0.6547], ["Se", "2a", 0, 0, 0], ["Se", "4i", 0.3686, 0, 0.2966]], "relaxed_in": "r²SCAN", "starting_structure": "a measured one from the Crystallography Open Database"}, "values": {"band_gap_eV": 1.16, "gap_type": "indirect", "valence_top_at": "zone-boundary point k = (1, 0, 0)", "conduction_bottom_at": "Γ", "least_direct_gap_eV": 1.24, "least_direct_gap_at": "zone-boundary point k = (1, 0, 0)", "band_gap_with_spin_orbit_eV": 1.09, "least_direct_gap_with_spin_orbit_eV": 1.17}, "measured": ["The measured optical gap is 1.72 eV, at an unstated temperature, by diffuse reflectance, on a powder, for the crystal whose published structure has space group P2_1/c (Al Bacha et al., Chemistry of Materials, 2023).", "A measured optical gap includes the effect of vibrations, which usually narrow it, by as much as 1 eV in the widest gaps. The exciton's binding lowers it too, and only some calculations include that. It can lie above a calculated one where the gap is indirect or forbidden, or where it is read from a Tauc plot, which depends on the kind of transition that is assumed."], "ground_state": {"method": "r²SCAN", "program": "dft", "energy_above_hull_meV_per_atom": 0, "band_gap_eV": 0.94, "band_gap_with_spin_orbit_eV": 0.88, "magnetic_order": "none"}, "notes_on_the_results": {"notes": ["The remaining notes are on the crystal's structure and ground state.", "The crystal's relaxation began in space group P2_1/c with 18 atoms in the primitive cell, and ended within 0.03 Å of the higher symmetry of space group C2/m."]}, "run_times": {"this_property": ["HSE06 single point with band energies (9 atoms, 81 k-points, bands at 6 k-points): 34 s on 16 vCPUs (AMD EPYC).", "HSE06 single point (9 atoms, 24 k-points): 10 s on 16 vCPUs (AMD EPYC).", "HSE06+SOC single point (9 atoms, 24 k-points): 48 s on 16 vCPUs (AMD EPYC).", "Together these used 25 vCPU-minutes."]}}